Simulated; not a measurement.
{"formula": "Li2ZrN2", "space_group": "P-3m1", "property": "electric field gradients and quadrupole couplings", "method": {"name": "r²SCAN", "program": "dft", "known_error": "In our tests on 74 crystals, 83 quadrupole couplings of various elements lay typically 10% from the measured ones, and within 25% four times in five, though small ones can be far off."}, "notes": ["The gradients are for atoms at rest. Vzz is the tensor's principal value of largest size. A coupling is the size of eQVzz/h, for the isotope's tabulated quadrupole moment Q (Stone, IAEA, INDC(NDS)-0833, 2021).", "The remaining notes are on the crystal's structure and ground state.", "The gap in r²SCAN is typically 20 to 30% too narrow, by our tests."], "values": {"sites": {"Li": {"Vzz_1e21_V_per_m2": 0.009, "asymmetry": 0.0, "isotope": "7Li", "quadrupole_coupling_size_MHz": 0.0085, "highest_NQR_line_MHz": 0.0042}, "Zr": {"Vzz_1e21_V_per_m2": 2.42, "asymmetry": 0.0, "isotope": "91Zr", "quadrupole_coupling_size_MHz": 10.3, "highest_NQR_line_MHz": 3.09}, "N": {"Vzz_1e21_V_per_m2": 0.41, "asymmetry": 0.0, "Vzz_axis": "along c (towards a neighbouring Li)", "isotope": "14N", "quadrupole_coupling_size_MHz": 0.202, "highest_NQR_line_MHz": 0.152}}}, "structure": {"cell": {"a": 3.279, "c": 5.428}, "sites": [["Li", "2d", "1/3", "2/3", 0.3842], ["Zr", "1a", 0, 0, 0], ["N", "2d", "1/3", "2/3", 0.777]], "relaxed_in": "r²SCAN", "starting_structure": "a calculated one from the Materials Project"}, "ground_state": {"method": "r²SCAN", "program": "dft", "energy_above_hull_meV_per_atom": 0, "magnetic_order": "none"}, "notes_on_the_results": {"notes": ["By Löwdin's projections, N's p orbital along the axis of Vzz holds 1.51 electrons, and the two across it 1.51 each on average. These counts move charge from anions to cations, so they compare only between sites with like neighbours, and to about 0.03 electron. In our tests an imbalance of under 0.2 electron followed the gradient poorly."]}, "run_times": {"this_property": ["r²SCAN single point with electric field gradients (5 atoms, 847 k-points): 3 s on 4 vCPUs (AMD EPYC).", "r²SCAN single point (5 atoms, 847 k-points): 4 s on 4 vCPUs (AMD EPYC).", "Together these used 28 vCPU-seconds."]}}